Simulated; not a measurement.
{"formula": "Sc2PdB6", "space_group": "Pbam", "property": "relaxed structure and formation energy", "method": {"name": "r²SCAN", "program": "dft", "known_error": "On alloys and other crystals with few anions or none in our tests, it missed measured formation enthalpies by 0.05 eV per atom and volumes by 1.5% on average. Its competing phases and elements may have used any of our builds. Put on one zero, their energies agreed within 0.13 meV per atom in nine of ten, but about one magnetic run in fifty ended in another state."}, "notes": ["A learned potential took the relaxation's first steps, and DFT finished it. No distortion of lower symmetry was looked for, except any that an order of spins or orbitals brings, so the crystal may be unstable against one.", "The hull is built from a list of measured and predicted phases of these elements, in the same method. Most of those were relaxed by a learned potential and then loosely by DFT, which in a few left the potential's cell as it was.", "In our tests the cohesive energies of 22 transition metals missed by 0.4 eV per atom on average, and a compound carries its elements' errors in proportion.", "The states at the Fermi level are averaged over about 0.1 eV.", "A label such as Sc1 counts that element's sites, in the structure's order.", "Our list of phases has no other structure of this formula, so none was compared."], "values": {"formation_energy_eV_per_atom": -0.634, "energy_above_hull_meV_per_atom": 18, "cohesive_energy_eV_per_atom": 6.11, "band_gap_eV": 0.0, "states_at_fermi_level_per_eV_per_atom": 0.3, "unenhanced_sommerfeld_coefficient_mJ_per_K2_per_mol_of_atoms": 0.71, "density_g_per_cm3": 4.93, "volume_Å3_per_atom": 9.77, "magnetic_order": "none", "dimensions_of_bonding": 3, "is_polar": false, "nearest_neighbours_Å": {"B–B": 1.7, "Pd–B": 2.3, "Sc–B": 2.49}, "neighbours": {"Sc1": "12 B at 2.49 to 2.53 Å, 2 Pd at 2.77 and 2.79 Å and 6 Sc (1 at 3.02 and 5 at 3.38 to 3.50 Å)", "Sc2": "14 B at 2.62 to 2.73 Å, 3 Pd (1 at 3.00, 1 at 3.06 and 1 at 3.08 Å) and 6 Sc at 3.38 to 3.70 Å", "Pd": "10 B at 2.30 to 2.36 Å and 5 Sc at 2.77 to 3.08 Å", "B1, B2, B4 and B5": "3 B at 1.70 to 1.89 Å, 2 Pd at 2.30 to 2.36 Å and 4 Sc at 2.51 to 2.72 Å", "B3": "3 B (1 at 1.74, 1 at 1.75 and 1 at 1.90 Å) and 6 Sc (2 at 2.49, 2 at 2.50 and 2 at 2.73 Å)", "B6": "3 B (1 at 1.75, 1 at 1.78 and 1 at 1.89 Å), 2 Pd at 2.32 Å and 4 Sc (2 at 2.52 and 2 at 2.62 Å)"}, "shortest_distances_of_other_pairs_Å": {"Pd–Pd": 3.5}, "lowest_mixture_of_other_formulas": [{"formula": "ScB2", "space_group": "P6/mmm", "share_of_atoms": 0.617, "formation_energy_eV_per_atom": -0.903, "structure_is_from": "the Materials Project"}, {"formula": "ScB12", "space_group": "Fm-3m", "share_of_atoms": 0.217, "formation_energy_eV_per_atom": -0.227, "structure_is_from": "the Materials Project"}, {"formula": "Pd2B", "space_group": "Pnnm", "share_of_atoms": 0.167, "formation_energy_eV_per_atom": -0.277, "structure_is_from": "the Materials Project"}], "energy_above_that_mixture_meV_per_atom": 18}, "structure": {"cell": {"a": 8.939, "b": 11.227, "c": 3.503}, "sites": [["Sc", "4g", 0.0545, 0.1272, 0], ["Sc", "4g", 0.177, 0.4148, 0], ["Pd", "4g", 0.1434, 0.6811, 0], ["B", "4h", 0.0185, 0.2877, 0.5], ["B", "4h", 0.0543, 0.5622, 0.5], ["B", "4h", 0.1009, 0.9734, 0.5], ["B", "4h", 0.1355, 0.8213, 0.5], ["B", "4h", 0.2004, 0.2417, 0.5], ["B", "4h", 0.2477, 0.0772, 0.5]], "relaxed_in": "r²SCAN", "before_relaxation": {"source": "a calculated one from the Open Quantum Materials Database", "space_group": "Pbam", "cell": {"a": 8.947, "b": 11.228, "c": 3.506}, "sites": [["Sc", "4g", 0.0545, 0.127, 0], ["Sc", "4g", 0.1778, 0.4147, 0], ["Pd", "4g", 0.1428, 0.6806, 0], ["B", "4h", 0.019, 0.2876, 0.5], ["B", "4h", 0.0543, 0.5621, 0.5], ["B", "4h", 0.1004, 0.9735, 0.5], ["B", "4h", 0.1351, 0.8215, 0.5], ["B", "4h", 0.2006, 0.2415, 0.5], ["B", "4h", 0.2473, 0.0769, 0.5]]}}, "notes_on_the_results": {"notes": ["The formation energy is relative to hcp Sc (ferromagnetic in r²SCAN, unlike the real metal; the moments lower that metal by about 40 meV per Sc atom), fcc Pd (ferromagnetic in r²SCAN, unlike the real metal; the moments lower that metal by about 10 meV per Pd atom) and α-rhombohedral B.", "No lower state came from starting with parallel or opposed spins."]}, "run_times": {"relaxation_and_ground_state": ["The learned potential PET-MAD, first guess at the structure, which DFT may not use (36 atoms): 14 s on 4 vCPUs (AMD EPYC).", "r²SCAN single point, 12 runs: from 8 s (36 atoms, 96 k-points, light settings) to 40 s (72 atoms, 54 k-points, spin-polarised, light settings) on 16 vCPUs, summing to 4.1 min.", "r²SCAN relaxation (36 atoms, 126 k-points, 6 steps): 26 s on 16 vCPUs (AMD EPYC).", "r²SCAN single point with band energies (36 atoms, 144 k-points, bands at 137 k-points): 22 s on 16 vCPUs (AMD EPYC).", "Together these used 79 vCPU-minutes."]}}